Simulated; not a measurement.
{"formula": "TiSn2O4", "space_group": "P4_2/mbc", "property": "point defect", "of": {"defect": "O vacancy", "site": ["O", "8g", 0.3366, 0.8366, 0.25]}, "method": {"name": "DD-RSH-CAM supercell at one k-point, with the atoms held where r²SCAN left them after a search in PBEsol, and corrected for its size", "program": "VASP 6.6.1, with our DFT code for the band gap and the permittivities, and pydefect 0.10.1 for the correction", "known_error": "Seven anion vacancies' levels were 0.2 eV from measured ones on average."}, "notes": ["VASP then ran DD-RSH-CAM on three of the defect's structures and on the perfect cell, with the atoms held. Those are the states that were stable in r²SCAN or might become so, and the hybrid hasn't tested any other charge. The valence-band top is the perfect cell's highest level, moved by r²SCAN's step from its k-point to the true top, and the gap of 2.3 eV is DD-RSH-CAM's by our DFT code. These values leave out spin–orbit coupling, which hardly changes the ground state's gap. DD-RSH-CAM's share of exact exchange falls from 100% at short range to 15% at long range, which is the inverse of the crystal's electronic permittivity, and is half way between at 0.4 Å. Where a band edge is made of d levels whose shell isn't full, DD-RSH-CAM's gap can be far too wide: by 1 to 3 eV in the monoxides from MnO to NiO (Liu et al., 2020, J. Phys.: Condens. Matter 32, 015502). In our tests it is 0.7 eV too wide in TiO₂, whose shell is empty, and in LiCoO₂, whose cobalt has no moment, it is 6.5 eV where HSE06 gives 4.2.", "The remaining notes are on the crystal's structure and ground state.", "The gap in r²SCAN is typically 20 to 30% too narrow, by our tests."], "caution": "Some of these results are doubtful; see the notes after them.", "structure": {"cell": {"a": 8.535, "c": 5.922}, "sites": [["Ti", "4d", 0, 0.5, 0.25], ["Sn", "8h", 0.148, 0.1633, 0], ["O", "8g", 0.3366, 0.8366, 0.25], ["O", "8h", 0.0979, 0.6191, 0]], "relaxed_in": "r²SCAN", "starting_structure": "a calculated one from the Materials Project"}, "values": {"host_band_gap_eV": 2.32, "stable_charges": [2, 1, 0], "further_charges_may_be_stable": true, "transition_levels": [{"charges": "+2/+1", "above_valence_band_eV": 0.97, "below_conduction_band_eV": 1.36}, {"charges": "+1/0", "above_valence_band_eV": 1.53, "below_conduction_band_eV": 0.8}]}, "ground_state": {"method": "r²SCAN", "program": "our DFT code", "energy_above_hull_meV_per_atom": 23, "magnetic_order": "none"}, "notes_on_the_results": {"notes": ["Charges from +2 to 0 were calculated, in a supercell of 56 atoms whose images lie 10.4 Å apart. There, at one mean-value k-point, away from Γ, VASP relaxed seven defect structures with PBEsol, and then, with r²SCAN, the best at each charge that the defect held. A relaxation stops, often at its first step in the second functional, once it is predicted to gain under 4 meV more in the first or 8 meV in the second, and that gain is counted. One that runs out of steps may have up to 50 meV left. The size correction (after Kumagai and Oba) uses a static permittivity of 22 to over 200 by axis. Of two sites it is on the one that is lowest at a charge of +2, by 0.07 eV in PBEsol. Its other charges were started only there, and on another site its levels may differ.", "As the Fermi level rises through the gap, the defect's charge goes from +2 to +1, then 0. (+2/+1) lies 0.97 eV above the valence-band top and 1.36 eV below the conduction-band bottom. (+1/0) lies 1.53 eV above the valence-band top and 0.80 eV below the conduction-band bottom. No negative state was found to be stable in the gap.", "Counting from the valence-band top, the study from r²SCAN's energies, in HSE06's gap of 2.0 eV, has (+2/+1) at 0.74 eV; (+1/0) not settled. That puts (+2/+1) 1.22 eV below HSE06's conduction-band bottom.", "At a charge of +2, its nearest Ti (at first 1.97 Å away) moves about 0.4 Å outwards, and its 2 nearest Sn (at first 2.10 Å away) move about 0.15 Å inwards. At a charge of +1, with one unpaired electron and 60% of the atoms' spin on two Sn, its nearest Ti (at first 1.97 Å away) moves about 0.35 Å outwards, and its 2 nearest Sn (at first 2.10 Å away) move about 0.25 Å inwards. At a charge of 0, its nearest Ti (at first 1.97 Å away) moves about 0.25 Å outwards, and its 2 nearest Sn (at first 2.10 Å away) move about 0.3 Å inwards.", "No run was made at a negative charge, since the search stops where PBEsol shows no level of the defect's own for more electrons, so such a state isn't ruled out."]}, "run_times": {"this_property": ["Our DFT code, r²SCAN DFPT permittivity and Born charges with their ground state (28 atoms, 54 k-points, further k-points of its own for the field's response): 76 s on 16 vCPUs (AMD EPYC).", "Our DFT code, RPA@r²SCAN dielectric matrix at one q-point with its ground state (28 atoms, 2 k-points, 1,799 empty bands, 150 eV screening cutoff): 79 s on 16 vCPUs (AMD EPYC).", "Our DFT code, DD-RSH-CAM single point (28 atoms, 54 k-points): 3.9 min on 16 vCPUs (AMD EPYC).", "Our DFT code, DD-RSH-CAM's screened stand-in single point with band energies (28 atoms, 54 k-points, bands at 1 k-point): 4.3 min on 16 vCPUs (AMD EPYC).", "Our DFT code, r²SCAN single point (28 atoms, 24 k-points): 16 s on 4 vCPUs (Intel Xeon 6975P-C).", "Our DFT code, HSE06 single point with band energies (28 atoms, 54 k-points, bands at 1 k-point): 4.2 min on 16 vCPUs (AMD EPYC).", "Our DFT code, r²SCAN single point with band energies (28 atoms, 54 k-points, bands at 4 k-points): 20 s on 4 vCPUs (AMD EPYC).", "Our DFT code, r²SCAN DFPT Γ-point phonons, permittivity and Born charges with their ground state (28 atoms, 54 k-points, further k-points of its own for the field's response): 3.7 min on 16 vCPUs (AMD EPYC).", "Our DFT code, r²SCAN DFPT Γ-point phonons with their ground state (28 atoms, 192 k-points): 12 min on 16 vCPUs (Intel Xeon).", "pydefect, finite-size charge corrections, 8 runs: 1 to 3 s each on 4 vCPUs (AMD EPYC), summing to 19 s.", "Its runs, timed or not, include those on the perfect crystal, and the semilocal search for the defect's structures."]}}